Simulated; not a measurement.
{"formula": "SrTe3O8", "space_group": "P4_2/m", "property": "point defect", "of": {"defect": "Cl on O's site", "site": ["O", "8k", 0.1852, 0.5901, 0.1947]}, "method": {"name": "HSE06 supercell at one k-point, with the atoms held where r²SCAN left them after a search in PBEsol, and corrected for its size", "program": "VASP 6.6.1, with our DFT code for the band gap and the permittivities, and pydefect 0.10.1 for the correction"}, "notes": ["Only the nearest neighbours are listed, so longer bonds may be left out.", "The remaining notes are on the crystal's structure and ground state.", "The gap in r²SCAN is typically 20 to 30% too narrow, by our tests."], "caution": "Some of these results are doubtful; see the notes after them.", "values": {"host_band_gap_eV": 3.72, "stable_charges": [1, -1], "transition_levels": [{"charges": "+1/-1", "above_valence_band_eV": 2.55, "below_conduction_band_eV": 1.18}]}, "structure": {"cell": {"a": 6.87, "c": 6.776}, "sites": [["Sr", "2e", 0, 0, 0.25], ["Te", "2c", 0, 0.5, 0], ["Te", "4j", 0.436, 0.2169, 0], ["O", "4j", 0.119, 0.2453, 0], ["O", "4j", 0.3231, 0.9541, 0], ["O", "8k", 0.1852, 0.5901, 0.1947]], "relaxed_in": "r²SCAN", "starting_structure": "a measured one from the Crystallography Open Database"}, "ground_state": {"method": "r²SCAN", "program": "our DFT code", "energy_above_hull_meV_per_atom": 0, "magnetic_order": "none"}, "notes_on_the_results": {"notes": ["Charges from +1 to −1 were calculated, in a supercell of 48 atoms whose images lie 9.6 Å apart. There, at one mean-value k-point, away from Γ, VASP relaxed 14 defect structures with PBEsol, and then, with r²SCAN, the best at each charge that the defect held. A relaxation stops, often at its first step in the second functional, once it is predicted to gain under 4 meV more in the first or 8 meV in the second, and that gain is counted. One that runs out of steps may have up to 50 meV left. The size correction (after Kumagai and Oba) uses a static permittivity of 19 to 30 by axis. Of three sites it is on the one that is lowest at a charge of +1, by 0.54 and 1.23 eV in PBEsol. Its other charges were started only there, and on another site its levels may differ.", "VASP then ran HSE06 on three of the defect's structures and on the perfect cell, with the atoms held. Those are the states that were stable in r²SCAN or might become so, and the hybrid hasn't tested any other charge. The valence-band top is the perfect cell's highest level, moved by r²SCAN's step from its k-point to the true top, and the gap of 3.7 eV is HSE06's by our DFT code. These values leave out spin–orbit coupling, which narrows the ground state's gap by 0.03 eV.", "As the Fermi level rises through the gap, the defect's charge goes from +1 to −1. (+1/−1) lies 2.55 eV above the valence-band top and 1.18 eV below the conduction-band bottom. It takes more than one electron at once (negative U), and there the charge 0 lies 0.28 eV higher.", "Counting from the valence-band top, the study from r²SCAN's energies, in the same gap, has (+1/−1) at 2.58 eV.", "At a charge of +1, it has 3 Te at 2.45 to 2.92 Å and 7 O at 2.70 to 2.99 Å, where O had 2 Te at 1.93 to 2.09 Å and 6 O at 2.64 to 2.98 Å, and lies 0.4 Å off the site. At a charge of −1, it has 4 Te at 2.48 to 3.00 Å and 5 O at 2.85 to 2.93 Å, where O had 2 Te at 1.93 to 2.09 Å and 3 O at 2.64 to 2.98 Å, and lies 1.0 Å off the site.", "HSE06 often makes so wide a gap too narrow, by a few tenths of an eV or, in the widest, by over 2 eV, so levels may lie further from one edge or both than is given, and one just inside the true gap may be missed."], "on_the_method": {"known_error": "Twenty donors' levels were 0.13 eV from measured ones on average, but the eight deeper than 0.1 eV were 0.3 off and the worst 1.2."}}, "run_times": {"this_property": ["Our DFT code, r²SCAN single point (24 atoms, 36 k-points): 11 s on 4 vCPUs (Intel Xeon).", "Our DFT code, HSE06 single point with band energies (24 atoms, 36 k-points, bands at 1 k-point): 76 s on 16 vCPUs (AMD EPYC).", "Our DFT code, r²SCAN single point with band energies (24 atoms, 54 k-points, bands at 4 k-points): 13 s on 4 vCPUs (AMD EPYC).", "Our DFT code, r²SCAN DFPT Γ-point phonons, permittivity and Born charges with their ground state (24 atoms, 36 k-points, further k-points of its own for the field's response): 92 s on 16 vCPUs (AMD EPYC).", "pydefect, finite-size charge corrections, 15 runs: 2 to 3 s each on 4 vCPUs, summing to 38 s.", "Its runs, timed or not, include those on the perfect crystal, and the semilocal search for the defect's structures."]}}